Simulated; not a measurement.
{"fragment": "AlH2", "formula": "AlH2", "face": "γ-TiAl(110)", "about": "Part of a network of reactions for the thermal atomic layer deposition of TiAl on itself. The slab was cut from the crystal at rev-vdW-DF2's lattice (a = 2.808, c = 4.064 Å), and is 8.4 Å thick, with its lowest 57% of atoms held and Al outermost. Its indices are those of the usual four-atom cell, whose a is √2 times that one. In rev-vdW-DF2 it had the lowest surface energy, by only 1 to 3%, of 8 endings of 5 low-index faces that aren't polar, each in its smallest cell, at chemical potentials midway between those of the film's equilibria with its two neighbouring solids. In rev-vdW-DF2's tests of this slab with Cl, CO and an adatom, a finer k-mesh than the energies' moved an energy of adsorption by up to 0.02 eV (1.3%), a wider cell (where the site was the same) by 0.02 eV (1.4%), and more held layers by 0.09 eV (6.0%), where the percentages are of those energies' mean size. The film is taken to be this form of the crystal, though it may grow in another, or be amorphous. The clean slab has no moment in rev-vdW-DF2, but r²SCAN+rVV10 has a magnetic state that is 5 meV an atom lower, which isn't used.", "method": "Plane-wave PAW DFT. rev-vdW-DF2 made the structures and vibrations, from starts that learned potentials proposed, and r²SCAN+rVV10, optB88-vdW and RPBE are single points on those structures. optB88-vdW is close kin to rev-vdW-DF2, so their agreement shows little, and RPBE has no dispersion, so it binds large fragments too weakly. A star marks what is adsorbed. Each fragment is alone in its cell on a clean face, where a film that grows is crowded and rough. Energies are electronic, with no zero-point energy unless they say so. The slab is Al48Ti36, with its lowest 48 atoms held, in a cell of 1.37 nm² by 25 Å, with a dipole correction. Its k-mesh is 2×2 shifted for structures and 3×3 for energies, which are extrapolated from a Gaussian smearing of 0.2 eV. Each energy had a search for lower electronic states. rev-vdW-DF2's also tested for a magnet, and the other methods have spin only where it found one. Free molecules and solids were relaxed in rev-vdW-DF2 too, in cells and meshes of their own, and each method has one cutoff for them and the slab. Atoms count as bonded within 1.22 times the sum of their covalent radii plus 0.1 Å, and hollows of different stacking aren't told apart. Wavenumbers are with the slab held still, so by the reduced mass the stretch of a bond to one of its atoms is too low, by up to about half where that atom is much the lighter.", "search": "The learned potential PET-MAD relaxed 32 starts, which were made by docking it at random sites. It then tried 16 changes to the lowest. Another learned potential relaxed 48 more starts. DFT relaxed 4 of the proposed structures.", "known_errors": ["Against 9 binding energies of H, O and small molecules on Ru, Rh and Ir, derived from measurements, the mean absolute error was 0.33 eV (29% of the mean size) in rev-vdW-DF2, 0.49 (43%) in r²SCAN+rVV10, 0.33 (29%) in optB88-vdW and 0.29 (25%) in RPBE. In rev-vdW-DF2, all of them were too strong. RPBE's error is mostly that of NH₃ and two alkanes, which it binds too weakly or not at all. In rev-vdW-DF2, 7 differences between them of over 0.2 eV (0.61 on average) were 25% off, and 100% had the right sign. So rev-vdW-DF2 missed our pass mark (0.2 eV and 25%, with differences under 50% off and 85% right in sign). Trends between faces are barely tested. No measured case had a halogen, a precursor or a large ligand, or was on Mo or a compound.", "In all 26 whole reactions that were checked against tabulated enthalpies (of metal halides, carbonyls and RuO₄), all four methods put the way from the gaseous precursor to the film too far uphill, by a mean 1.6 to 1.9 eV a molecule (47% to 57% of the mean size). Their spread doesn't show this error, and how it's shared among the steps is unknown.", "A random 75 early fragments were searched again, about three times as hard and from another seed. In rev-vdW-DF2 that found a state over 0.1 eV lower (3% of a mean formation energy) in 6 of them, by at most 0.8 eV. The larger ones among them had had about 50 to 65 starts on PET-MAD, where later ones have 112."], "first_starts_that_became_something_else_on_PET-MAD": {"AlH* + H*": 8, "Al* + 2 H*": 2}, "formation_energy_eV": {"reaction": "Al(solid) + H2(g) → AlH2*", "rev-vdW-DF2": -0.49, "r²SCAN+rVV10": -0.57, "optB88-vdW": -0.57, "RPBE": -0.31, "range": "0.26 eV, 54% of their mean size (0.08 eV without RPBE)", "signs": "agree"}, "in_rev-vdW-DF2": {"bonded": "Al to 4 Al and 1 Ti; H to 1 Al", "bonds_to_the_slab_Å": {"Al1–Al(s)": [2.6, 2.84, 2.91, 3.16], "Al1–Ti(s)": [2.65], "H2–Al(s)": [1.72]}, "own_bonds_Å": {"Al1–H2": 1.82, "Al1–H3": 1.6}, "bader_charge_e": -0.67, "bader_charges_e": {"Al1": 0.91, "H2": -0.89, "H3": -0.69}, "work_function_eV": {"clean": 4.29, "with_it": 4.48}, "d_band_centre_of_the_bonded_atoms_when_clean_eV": 1.13, "largest_move_of_a_slab_atom_Å": 0.26, "wavenumbers_cm-1": "115 205 260 345 474 499 1038 1368 1820", "poses_and_their_eV_above_it_on_the_structures_mesh": [["Al to 4 Al and 1 Ti; H to 1 Al", 0.0], ["Al to 4 Al and 1 Ti; H to 1 Al (×2)", 0.23], ["Al to 4 Al and 1 Ti; H to 1 Al (×2)", 0.32]], "structure_Å": "Al1 0.00 0.00 1.31; H2 -1.48 0.96 1.76; H3 0.51 -0.30 2.79; Ti(s) 0.18 -0.36 -1.31; Al(s) 2.26 -1.77 -0.03; Al(s) -1.90 -1.75 -0.02; Al(s) 2.30 1.03 0.01; Al(s) -2.06 1.07 0.15"}, "doubts": ["Some of these results are doubtful; see the notes after them."], "notes_on_the_results": {"doubts": ["In DFT 1 of its 4 starts didn't stay whole, and the lowest of those became AlH* + H*, so this minimum may be a high and short-lived one, whose energy is no guide to how strongly the face binds it."]}, "run_times": ["a search for a fragment's poses with the learned potential PET-MAD (87 atoms): 150 s on 16 vCPUs (AMD EPYC).", "relaxations with a learned potential, and not DFT (87 atoms): 7 s on one shared H100.", "rev-vdW-DF2 relaxation of a slab, 5 runs (84 to 87 atoms): 24 to 251 s each on 16 vCPUs (AMD EPYC, Intel Xeon).", "rev-vdW-DF2 single point on a slab, with a search for lower electronic states, 3 runs (84 to 87 atoms): 22 to 414 s each on 16 vCPUs (AMD EPYC).", "r²SCAN+rVV10 single point on a slab, with a search for lower electronic states, 2 runs (84 to 87 atoms): 85 to 128 s each on 16 vCPUs (AMD EPYC).", "optB88-vdW single point on a slab, with a search for lower electronic states, 2 runs (84 to 87 atoms): 35 to 41 s each on 16 vCPUs (AMD EPYC).", "RPBE single point on a slab, with a search for lower electronic states, 2 runs (84 to 87 atoms): 26 to 37 s each on 16 vCPUs (AMD EPYC).", "rev-vdW-DF2 force constants of an adsorbate by finite differences in the DFT code (87 atoms): 181 s on 16 vCPUs (AMD EPYC)."]}